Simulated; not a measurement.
{"material": "amorphous Be₀.₉Si₀.₁O₁.₁ on GaN", "family": "amorphous insulators on GaN and silicon carbide", "design": {"channel": "GaN", "host": "Be", "guest": "Si", "share": 0.1, "nitrogen": 0}, "what": "one cell of amorphous Be₀.₉Si₀.₁O₁.₁", "formula": "Be62O76Si7", "method": "Quenched from the melt with the learned potential PET-MAD, which also gave the vibrations, and relaxed with its cell in r²SCAN (our DFT code). The gap with vibrations is from one snapshot, so its difference from the gap at rest is noisy. A gap is at Γ. It passes over one filled level for every 20 anions, and up to as many empty ones that are spread over fewer than ten atoms. The optical permittivity is from r²SCAN in VASP.", "check_against_measurements": {"summary": "Barriers for holes were compared with 18 photoemission values from three groups, mostly of simple oxides on GaN. A change of insulator within one group's values was 0.63 eV off, against 1.03 eV for predicting no change, but among the metal oxides alone it was hardly better than predicting no change. Barriers for electrons failed the same check (1.6 eV off, no better than no change), and oxynitrides, the interface's own dipole and the other properties are unchecked.", "properties": {"barrier for holes": {"bar": "missed, with an error in a change of 0.63 eV, where 0.5 was allowed and predicting no change gives 1.03", "least_change_taken_as_resolved": "0.65 eV"}}, "failed": {"barrier for electrons": "an error in a change of 1.63 eV, against a bar of 0.50 and 1.60 for predicting no change"}}, "known_limit": "Against 12 measured cases on GaN and SiC, ten of this method's conduction edges were within about 0.8 eV, as often high as low. MgO's was about 3 eV too low, and that of an oxide of Al and Ti 1.5 eV too high. So a change in the barrier for electrons between insulators was no better than predicting none.", "caveats": ["By our own rule, a cell is partly crystallised if its cations' strongest Bragg peak is over half a perfect crystal's. Glassy ones have 0.15 to 0.4 of it, and some lie between.", "The hybrid's gaps of these glasses can miss those of real films by about 2 eV either way. Silica's is 9.9 eV against a measured 8.9 (Afanas'ev and Stesmans, 2000), and MgO's barriers on GaN are 2.3 eV for holes and 0.1 for electrons, against a measured 1.2 and 2.8 (Supardan and colleagues, 2019)."], "quench_ps": 14.7, "partly_crystallised": false, "density_g_cm3": 2.28, "optical_permittivity_zz": 2.5, "gap_ev": {"r2scan": 5.384, "hse06": 6.49, "dielectric_dependent_pbe0": 8.738, "dielectric_dependent_pbe0_with_vibrations": 8.159}, "cations": {"Be": {"anions_around": 3.484, "median_bond_angstrom": 1.597}, "Si": {"anions_around": 4.0, "median_bond_angstrom": 1.633}}, "largest_force_left_ev_angstrom": 0.03, "structure_from_learned_potential": {"lattice_angstrom": [[11.26, 0.0, 0.0], [0.0, 11.26, 0.0], [0.0, 0.0, 11.26]], "sites_fractional": [["O", 0.2066, 0.2816, 0.4089], ["O", 0.0337, 0.7417, 0.1696], ["Be", 0.4791, 0.2822, 0.4397], ["O", 0.737, 0.5447, 0.4191], ["O", 0.1705, 0.1089, 0.1564], ["O", 0.9476, 0.14, 0.086], ["Be", 0.0261, 0.7658, 0.4935], ["Be", 0.4217, 0.912, 0.4931], ["Be", 0.6856, 0.1837, 0.3234], ["Be", 0.6876, 0.0403, 0.9788], ["Be", 0.4583, 0.4541, 0.6041], ["O", 0.7038, 0.5148, 0.9937], ["O", 0.7501, 0.2702, 0.017], ["O", 0.5612, 0.3681, 0.1332], ["Si", 0.4086, 0.2346, 0.6732], ["Be", 0.0269, 0.1038, 0.2028], ["O", 0.3543, 0.6595, 0.8779], ["O", 0.3975, 0.3979, 0.4884], ["Be", 0.64, 0.8124, 0.7847], ["Be", 0.1046, 0.5582, 0.51], ["O", 0.8696, 0.0263, 0.6421], ["O", 0.7217, 0.8901, 0.6935], ["O", 0.7876, 0.4489, 0.1791], ["Be", 0.7718, 0.7101, 0.2416], ["Be", 0.6592, 0.2871, 0.6889], ["O", 0.5296, 0.6703, 0.034], ["O", 0.8139, 0.6824, 0.1194], ["O", 0.1403, 0.6924, 0.5374], ["O", 0.582, 0.7423, 0.6652], ["Be", 0.4673, 0.1385, 0.2636], ["Be", 0.9369, 0.4228, 0.5009], ["O", 0.6186, 0.3003, 0.3798], ["Be", 0.8515, 0.9022, 0.8968], ["O", 0.2779, 0.2887, 0.6495], ["O", 0.7991, 0.2266, 0.2442], ["O", 0.6688, 0.1278, 0.6582], ["Be", 0.6345, 0.8514, 0.5884], ["O", 0.1308, 0.5278, 0.1175], ["O", 0.5118, 0.8699, 0.8216], ["Si", 0.0177, 0.7265, 0.8318], ["O", 0.1515, 0.7678, 0.8146], ["Be", 0.4196, 0.2225, 0.906], ["Si", 0.2278, 0.2064, 0.0688], ["O", 0.3661, 0.5066, 0.0742], ["Be", 0.7392, 0.303, 0.4609], ["Be", 0.871, 0.6513, 0.6553], ["O", 0.288, 0.4695, 0.2975], ["O", 0.5584, 0.5384, 0.5772], ["Si", 0.0679, 0.8574, 0.2427], ["O", 0.3549, 0.7274, 0.6601], ["O", 0.2391, 0.7179, 0.0431], ["Be", 0.1859, 0.9317, 0.4274], ["Be", 0.6145, 0.6077, 0.6833], ["Be", 0.139, 0.1692, 0.3817], ["O", 0.285, 0.8715, 0.5039], ["Be", 0.7505, 0.0247, 0.7347], ["O", 0.356, 0.1625, 0.0189], ["O", 0.421, 0.2603, 0.308], ["Be", 0.8623, 0.5962, 0.3988], ["Be", 0.6331, 0.0115, 0.1637], ["O", 0.1282, 0.4283, 0.7895], ["O", 0.4516, 0.3552, 0.9186], ["O", 0.0138, 0.1657, 0.3284], ["O", 0.4711, 0.8575, 0.3793], ["O", 0.716, 0.3631, 0.5789], ["Be", 0.4656, 0.4068, 0.0458], ["O", 0.0735, 0.8518, 0.3932], ["Be", 0.8102, 0.7911, 0.4567], ["Be", 0.2453, 0.7343, 0.9042], ["O", 0.8569, 0.7251, 0.348], ["Be", 0.8236, 0.3615, 0.2695], ["Be", 0.11, 0.6584, 0.0758], ["Be", 0.6259, 0.5735, 0.3436], ["Be", 0.8883, 0.2051, 0.3609], ["O", 0.9785, 0.5493, 0.456], ["O", 0.4176, 0.1525, 0.7884], ["O", 0.3642, 0.914, 0.0174], ["Be", 0.3652, 0.621, 0.7534], ["O", 0.779, 0.1589, 0.4472], ["O", 0.247, 0.322, 0.1552], ["Si", 0.2518, 0.4723, 0.1573], ["Be", 0.0242, 0.4819, 0.7169], ["Be", 0.6123, 0.8287, 0.3425], ["O", 0.5957, 0.1009, 0.2647], ["Be", 0.3934, 0.5067, 0.3863], ["Be", 0.2977, 0.8257, 0.1085], ["Be", 0.0772, 0.3389, 0.873], ["O", 0.8976, 0.8805, 0.0199], ["Be", 0.7873, 0.1036, 0.5701], ["O", 0.9013, 0.7737, 0.5665], ["Be", 0.4782, 0.435, 0.806], ["O", 0.5147, 0.5026, 0.3209], ["Be", 0.4693, 0.8184, 0.702], ["Be", 0.4777, 0.9194, 0.9389], ["Be", 0.804, 0.4151, 0.6822], ["Be", 0.8064, 0.1816, 0.1101], ["Be", 0.6912, 0.383, 0.0788], ["O", 0.4063, 0.7696, 0.1998], ["O", 0.9813, 0.6185, 0.7345], ["O", 0.365, 0.4902, 0.7161], ["Be", 0.8658, 0.8876, 0.6691], ["O", 0.9377, 0.4105, 0.6373], ["Be", 0.5492, 0.0747, 0.6076], ["O", 0.9225, 0.8335, 0.7942], ["O", 0.7005, 0.7314, 0.8797], ["O", 0.002, 0.6758, 0.9663], ["O", 0.2078, 0.8881, 0.2114], ["O", 0.392, 0.0299, 0.213], ["O", 0.349, 0.6576, 0.4282], ["Be", 0.8898, 0.989, 0.1011], ["Be", 0.4128, 0.0363, 0.0647], ["Be", 0.4592, 0.9042, 0.2405], ["O", 0.7666, 0.0122, 0.8726], ["Be", 0.3812, 0.6347, 0.0103], ["Be", 0.8095, 0.3056, 0.8984], ["Si", 0.2813, 0.7282, 0.5375], ["O", 0.5622, 0.5544, 0.8163], ["Be", 0.9248, 0.7504, 0.0648], ["Be", 0.4013, 0.7426, 0.3333], ["O", 0.4633, 0.1731, 0.5501], ["O", 0.7547, 0.0433, 0.1035], ["O", 0.7469, 0.3373, 0.784], ["Be", 0.2907, 0.3211, 0.3073], ["O", 0.1796, 0.4653, 0.567], ["Be", 0.6865, 0.5024, 0.5438], ["O", 0.5143, 0.3381, 0.6948], ["O", 0.9798, 0.9669, 0.2133], ["O", 0.7613, 0.5707, 0.657], ["O", 0.6891, 0.8467, 0.4579], ["O", 0.9481, 0.3042, 0.9006], ["O", 0.8715, 0.3496, 0.402], ["Be", 0.998, 0.216, 0.9889], ["O", 0.2119, 0.0503, 0.376], ["Be", 0.2348, 0.4237, 0.6961], ["O", 0.6327, 0.6957, 0.2741], ["Be", 0.7879, 0.5536, 0.0951], ["Si", 0.6268, 0.6213, 0.9312], ["O", 0.5071, 0.9413, 0.5936], ["O", 0.5941, 0.8834, 0.2011], ["O", 0.5523, 0.0229, 0.0131], ["O", 0.1368, 0.2419, 0.964], ["Be", 0.5476, 0.7417, 0.1576], ["Be", 0.5414, 0.3728, 0.2709], ["Be", 0.2547, 0.353, 0.5172], ["Be", 0.2487, 0.0229, 0.2415]]}, "structure_after_r2scan": {"lattice_angstrom": [[11.082, 0.146, 0.003], [0.146, 11.47, 0.143], [0.003, 0.143, 11.298]], "sites_fractional": [["O", 0.205, 0.2786, 0.4122], ["O", 0.0367, 0.7484, 0.1721], ["Be", 0.4778, 0.2841, 0.4376], ["O", 0.7359, 0.546, 0.4185], ["O", 0.1763, 0.1082, 0.1589], ["O", 0.9509, 0.1404, 0.0842], ["Be", 0.0242, 0.7683, 0.4941], ["Be", 0.4202, 0.9143, 0.4897], ["Be", 0.6907, 0.195, 0.328], ["Be", 0.682, 0.0346, 0.9809], ["Be", 0.4571, 0.452, 0.6024], ["O", 0.716, 0.5171, 0.9912], ["O", 0.7555, 0.2795, 0.0188], ["O", 0.5673, 0.3755, 0.1335], ["Si", 0.4104, 0.2357, 0.6747], ["Be", 0.031, 0.1038, 0.2032], ["O", 0.3482, 0.6498, 0.875], ["O", 0.3971, 0.3991, 0.4859], ["Be", 0.6302, 0.8112, 0.7836], ["Be", 0.1042, 0.5585, 0.5056], ["O", 0.8674, 0.0183, 0.6405], ["O", 0.7114, 0.8915, 0.6965], ["O", 0.7944, 0.4547, 0.1802], ["Be", 0.7676, 0.7175, 0.2377], ["Be", 0.6607, 0.2882, 0.6871], ["O", 0.524, 0.6507, 0.032], ["O", 0.8148, 0.6865, 0.1185], ["O", 0.1361, 0.6897, 0.5352], ["O", 0.5739, 0.7417, 0.665], ["Be", 0.4698, 0.138, 0.2664], ["Be", 0.941, 0.4243, 0.5003], ["O", 0.6212, 0.3094, 0.3788], ["Be", 0.8553, 0.9092, 0.8965], ["O", 0.2765, 0.2886, 0.6494], ["O", 0.8046, 0.2329, 0.2445], ["O", 0.6704, 0.1307, 0.6562], ["Be", 0.6238, 0.8572, 0.5895], ["O", 0.1253, 0.5332, 0.1216], ["O", 0.4927, 0.8595, 0.819], ["Si", 0.0141, 0.7258, 0.8328], ["O", 0.149, 0.766, 0.8127], ["Be", 0.4263, 0.2218, 0.9094], ["Si", 0.2309, 0.208, 0.0733], ["O", 0.36, 0.4982, 0.0719], ["Be", 0.7439, 0.3096, 0.4612], ["Be", 0.8672, 0.6496, 0.6559], ["O", 0.2849, 0.4651, 0.2969], ["O", 0.5532, 0.5397, 0.5759], ["Si", 0.0709, 0.8603, 0.2442], ["O", 0.3454, 0.7101, 0.6597], ["O", 0.2438, 0.7182, 0.0438], ["Be", 0.1859, 0.932, 0.4312], ["Be", 0.6101, 0.6072, 0.6804], ["Be", 0.1451, 0.1652, 0.3839], ["O", 0.2836, 0.8668, 0.5093], ["Be", 0.7447, 0.0232, 0.7346], ["O", 0.3626, 0.1675, 0.0253], ["O", 0.4187, 0.2561, 0.3095], ["Be", 0.8613, 0.5972, 0.3942], ["Be", 0.6598, 0.0178, 0.1987], ["O", 0.1282, 0.4287, 0.7905], ["O", 0.4581, 0.352, 0.92], ["O", 0.0191, 0.162, 0.3281], ["O", 0.4655, 0.853, 0.3777], ["O", 0.7173, 0.3668, 0.5776], ["Be", 0.4668, 0.4035, 0.0449], ["O", 0.0728, 0.8553, 0.3947], ["Be", 0.8074, 0.7862, 0.4581], ["Be", 0.2429, 0.7323, 0.904], ["O", 0.8529, 0.7264, 0.3467], ["Be", 0.8328, 0.3647, 0.2686], ["Be", 0.1105, 0.6632, 0.0795], ["Be", 0.6246, 0.5751, 0.3424], ["Be", 0.8947, 0.2079, 0.3627], ["O", 0.9786, 0.5478, 0.4509], ["O", 0.4191, 0.1567, 0.7923], ["O", 0.3566, 0.9204, 0.0163], ["Be", 0.3466, 0.6061, 0.7536], ["O", 0.7841, 0.1656, 0.4498], ["O", 0.2386, 0.3215, 0.1583], ["Si", 0.2458, 0.4683, 0.1581], ["Be", 0.0205, 0.484, 0.7211], ["Be", 0.6113, 0.8277, 0.348], ["O", 0.6034, 0.1104, 0.2772], ["Be", 0.3902, 0.5047, 0.3829], ["Be", 0.3009, 0.8279, 0.1054], ["Be", 0.0802, 0.3357, 0.8713], ["O", 0.9003, 0.8873, 0.0207], ["Be", 0.7893, 0.1044, 0.571], ["O", 0.8984, 0.7704, 0.5679], ["Be", 0.4814, 0.4298, 0.8054], ["O", 0.5127, 0.5077, 0.3157], ["Be", 0.453, 0.7834, 0.7199], ["Be", 0.4656, 0.925, 0.929], ["Be", 0.8029, 0.4161, 0.6814], ["Be", 0.8084, 0.1876, 0.1102], ["Be", 0.6997, 0.3911, 0.0792], ["O", 0.416, 0.7715, 0.1943], ["O", 0.9765, 0.6187, 0.7412], ["O", 0.3616, 0.4817, 0.7169], ["Be", 0.8577, 0.884, 0.6698], ["O", 0.9384, 0.4165, 0.6378], ["Be", 0.5531, 0.0809, 0.5954], ["O", 0.9173, 0.8331, 0.7955], ["O", 0.6915, 0.7274, 0.8769], ["O", 0.0024, 0.6817, 0.9702], ["O", 0.2137, 0.8874, 0.2148], ["O", 0.4027, 0.0283, 0.212], ["O", 0.3434, 0.659, 0.4212], ["Be", 0.8937, 0.9952, 0.0987], ["Be", 0.4173, 0.0357, 0.0623], ["Be", 0.474, 0.9047, 0.2382], ["O", 0.7645, 0.0136, 0.8726], ["Be", 0.3745, 0.6249, 0.0077], ["Be", 0.8101, 0.3081, 0.8969], ["Si", 0.2784, 0.7244, 0.5337], ["O", 0.5629, 0.5484, 0.8146], ["Be", 0.9249, 0.7574, 0.0667], ["Be", 0.3975, 0.7468, 0.3295], ["O", 0.4641, 0.1815, 0.5495], ["O", 0.754, 0.0518, 0.1042], ["O", 0.7456, 0.3378, 0.7825], ["Be", 0.2887, 0.3186, 0.3098], ["O", 0.179, 0.4647, 0.5644], ["Be", 0.6847, 0.5047, 0.5428], ["O", 0.5158, 0.3371, 0.6936], ["O", 0.9819, 0.9703, 0.2125], ["O", 0.7578, 0.5707, 0.6554], ["O", 0.6842, 0.8378, 0.4636], ["O", 0.9502, 0.3001, 0.8939], ["O", 0.8782, 0.3506, 0.4023], ["Be", 0.0014, 0.2139, 0.985], ["O", 0.2206, 0.0466, 0.378], ["Be", 0.2322, 0.419, 0.6941], ["O", 0.6288, 0.6926, 0.2681], ["Be", 0.7963, 0.5588, 0.0946], ["Si", 0.6263, 0.6142, 0.9267], ["O", 0.5135, 0.9568, 0.5738], ["O", 0.6155, 0.8972, 0.2237], ["O", 0.545, 0.0202, 0.993], ["O", 0.1411, 0.242, 0.9652], ["Be", 0.5358, 0.7036, 0.1573], ["Be", 0.5505, 0.3831, 0.2692], ["Be", 0.2521, 0.3518, 0.5166], ["Be", 0.2571, 0.0197, 0.2428]]}, "run_times": ["r²SCAN and HSE06 on the channel's crystal in our DFT code (4 atoms): 11 s on 16 vCPUs (Intel Xeon).", "melt, quench and vibrations of the glass with PET-MAD, 6 runs (145 atoms): 2,583 to 5,007 s each on 4 vCPUs (AMD EPYC).", "r²SCAN relaxation of the glass in our DFT code, 6 runs (145 atoms): 66 to 202 s each on 16 vCPUs (AMD EPYC).", "levels of the glass in our DFT code, once with HSE06 and twice with dielectric-dependent PBE0, 6 runs (145 atoms): 202 to 421 s each on 16 vCPUs (AMD EPYC, Intel Xeon).", "melt and quench of the insulator on the channel with PET-MAD, 10 runs (330 atoms): 1,390 to 1,966 s each on 16 vCPUs (AMD EPYC).", "r²SCAN relaxation of the stack in our DFT code, 10 runs (420 atoms): 330 to 718 s each on 16 vCPUs (AMD EPYC, Intel Xeon)."]}